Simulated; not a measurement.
{"formula": "YSiF7", "space_group": "P2_1", "property": "Seebeck coefficient against doping and temperature", "of": {"carriers": "holes"}, "method": {"name": "Boltzmann equation at a constant relaxation time, on HSE06's bands with spin–orbit coupling, as our own script fitted them to its levels and r²SCAN's", "program": "The DFT code and BoltzTraP2 26.3.1", "known_error": "In our only tests with gaps over 1 eV in r²SCAN, on three oxides and TiCoSb, whose gaps reach 2.2 eV, it fell short of all 14 measured coefficients, typically by a third."}, "notes": ["BoltzTraP2 interpolated the bands from 77 k-points that symmetry leaves distinct, and misses further points near the edges by about 2 meV.", "Each mass is that of one parabolic band with as many holes and the same conductivity or Seebeck coefficient.", "The values without an axis are for grains of all orientations side by side. In so low a symmetry the axes are the conductivity's principal ones, which are found anew at each doping and temperature.", "While one sign of carrier conducts, the coefficient depends on how the relaxation time changes with energy, and not on its length. The second set of values has scattering in proportion to the density of states, which in doped crystals missed measurements by more, nearly always falling short, and sometimes had the wrong sign.", "Doping only moves the Fermi level in the static crystal's bands, which is crude at 10²¹ per cm³. Phonon drag and polarons are left out, and whether the crystal can be so doped or so heated isn't calculated.", "The remaining notes are on the crystal's structure and ground state.", "The gap of a halide in r²SCAN is typically 25 to 35% too narrow, by our tests."], "caution": "Some of these results are doubtful; see the notes after them.", "values": {"net_doping_per_cm3": [1e+18, 1e+19, 1e+20, 1e+21], "seebeck_coefficient_microvolt_per_K": {"300 K": [828, 630, 432, 233], "600 K": [905, 707, 508, 312], "900 K": [963, 765, 567, 370]}, "seebeck_coefficient_with_scattering_by_density_of_states_microvolt_per_K": {"300 K": [787, 589, 391, 200], "600 K": [910, 712, 514, 321], "900 K": [974, 776, 578, 382]}, "seebeck_coefficient_by_axis_microvolt_per_K": {"best conducting": {"300 K": [842, 643, 445, 247], "600 K": [891, 693, 495, 296], "900 K": [930, 732, 534, 336]}, "second": {"300 K": [809, 610, 412, 211], "600 K": [902, 704, 506, 311], "900 K": [987, 788, 590, 395]}, "third": {"300 K": [846, 648, 449, 252], "600 K": [951, 753, 555, 359], "900 K": [988, 790, 591, 394]}}, "conductivity_over_relaxation_time_1e18_per_ohm_m_s": {"300 K": [0.00073, 0.0073, 0.072, 0.67], "600 K": [0.00046, 0.0046, 0.046, 0.44], "900 K": [0.00043, 0.0043, 0.043, 0.43]}, "conductivity_over_relaxation_time_by_axis_1e18_per_ohm_m_s": {"best conducting": {"300 K": [0.001, 0.01, 0.1, 0.95], "600 K": [0.00065, 0.0065, 0.065, 0.63], "900 K": [0.00054, 0.0054, 0.054, 0.53]}, "second": {"300 K": [0.00091, 0.0091, 0.09, 0.82], "600 K": [0.00051, 0.0051, 0.05, 0.48], "900 K": [0.0005, 0.005, 0.05, 0.5]}, "third": {"300 K": [0.00026, 0.0026, 0.026, 0.25], "600 K": [0.00022, 0.0022, 0.022, 0.22], "900 K": [0.00025, 0.0025, 0.025, 0.25]}}, "fermi_level_below_the_valence_band_top_eV": {"300 K": [-0.2, -0.14, -0.08, -0.02], "600 K": [-0.45, -0.34, -0.22, -0.09], "900 K": [-0.71, -0.53, -0.36, -0.17]}, "conductivity_mass_in_electron_masses": {"300 K": [39, 39, 39, 42], "600 K": [61, 61, 62, 64], "900 K": [65, 65, 66, 66]}, "seebeck_mass_in_electron_masses": {"300 K": [13, 13, 13, 13], "600 K": [12, 12, 12, 12], "900 K": [13, 13, 13, 13]}, "highest_power_factor_over_relaxation_time_1e10_W_per_m_K2_s": {"300 K": 3.7, "600 K": 4.3, "900 K": 5.8}, "doping_at_that_power_factor_per_cm3": {"300 K": 1e+21, "600 K": 1e+21, "900 K": 1e+21}, "seebeck_coefficient_at_that_power_factor_microvolt_per_K": {"300 K": 233, "600 K": 312, "900 K": 370}, "gap_of_these_bands_eV": 10.17}, "structure": {"cell": {"a": 5.729, "b": 5.166, "c": 7.67, "beta": 101.69}, "sites": [["Y", "2a", 0.1661, 0, 0.1877], ["Si", "2a", 0.3053, 0.0175, 0.7191], ["F", "2a", 0.0842, 0.7999, 0.7123], ["F", "2a", 0.105, 0.263, 0.7017], ["F", "2a", 0.0969, 0.6333, 0.0365], ["F", "2a", 0.2646, 0.0054, 0.4958], ["F", "2a", 0.3514, 0.0349, 0.9439], ["F", "2a", 0.485, 0.281, 0.2628], ["F", "2a", 0.48, 0.7413, 0.2801]], "relaxed_in": "r²SCAN", "starting_structure": "a guess, made by putting other elements into another crystal's structure, and relaxing or resizing it with learned potentials"}, "ground_state": {"method": "r²SCAN", "program": "dft", "energy_above_hull_meV_per_atom": 10, "magnetic_order": "none"}, "notes_on_the_results": {"notes": ["The holes are so heavy that they may hop rather than move in bands, which the calculation assumes.", "The bands are r²SCAN's, corrected by a fit to HSE06's own levels at 38 k-points. Near the edges the fit misses a point that is left out of it by about 3 meV, on average.", "The bands have a gap of 10.17 eV, against a gap of 8.57 eV in r²SCAN with spin–orbit coupling.", "Within 0.3 eV of their top, the valence bands have maxima at Γ (one valley), at Γ (one valley, 0.02 eV lower), at the zone-boundary point k = (0, 0.5, 0.5) (one valley, in one spin–orbit branch, 0.05 eV lower), at the zone-boundary point k = (0, 0, 0.5) (one valley, 0.14 eV lower) and further off at other points. Here k is in the reciprocal axes of the conventional cell. Valleys with a barrier of under 15 meV between them count as one. Where the coupling parts the spins, a valley that is named for a point may lie beside it.", "The highest power factor is sought among the dopings of 10¹⁷ to 10²¹ per cm³ that give the coefficient the carriers' own sign, and leave the Fermi level within 0.5 eV of the gap. At 300, 600 and 900 K it is still rising at one of those limits.", "The remaining notes are on the crystal's structure and ground state.", "The crystal lies 10 meV per atom above another structure of this formula, one built by analogy with a form of YPtF₇, in space group P2_1/c."]}, "run_times": {"this_property": ["r²SCAN+SOC single point with band energies, 4 runs (18 atoms, 48 k-points): from 21 s (bands at 25 k-points) to 37 s (bands at 32 k-points) on 16 vCPUs (Intel Xeon), summing to 1.9 min.", "Gaussian-process model of a hybrid's correction to the bands, 3 runs: 1 to 2 s each on 4 vCPUs (AMD EPYC), summing to 5 s.", "HSE06+SOC single point with band energies, 2 runs (18 atoms, 18 k-points, light settings): 86 s (bands at 18 k-points) and 3.0 min (bands at 12 k-points) on 16 vCPUs.", "BoltzTraP2, band interpolation and Boltzmann transport (18 atoms, 44 bands, 77 irreducible k-points): 15 s on 4 vCPUs (AMD EPYC).", "BoltzTraP2, band interpolation and search for valleys (18 atoms, 44 bands, 77 irreducible k-points): 3 s on 4 vCPUs (AMD EPYC).", "Together these used 1.7 vCPU-hours."]}}